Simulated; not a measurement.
{"formula": "MnB2", "space_group": "P6/mmm", "property": "sound speeds, the Debye temperature, and rough estimates of the thermal conductivity", "method": {"name": "Christoffel's equation for sound, starting from the crystal as relaxed in MS2", "program": "VASP 6.6.1", "run_in": "MS2", "by_quantity": ["Debye temperature, longitudinal speed of sound, transverse speed of sound: MS2, from the elastic constants"], "in_general": "The elastic constants, from strained cells in the ground state's own method, give the speeds and the Debye temperature. Cahill's model gives the conductivity of a glass, and Slack's formula a rough one for the crystal, with no scattering calculated and the anharmonicity guessed from Poisson's ratio. In our test on 51 measured crystals, with r²SCAN's elastic constants, Slack's was typically off by a factor of 2.6, either way. The ground state's own program gives the stresses. Our own scripts fit the elastic constants to them, and apply the published formulas.", "caveats": ["In our tests on magnetic metals, MS2's runs in VASP on one structure settled in states up to 0.17 eV per atom apart."]}, "structure": {"cell": {"a": 2.978, "c": 3.01}, "sites": [["Mn", "1a", 0, 0, 0], ["B", "2d", "1/3", "2/3", 0.5]], "relaxed_in": "MS2", "starting_structure": "a measured one from the Crystallography Open Database"}, "values": {"longitudinal_sound_speed_of_a_polycrystal_in_km/s": 8.97, "shear_sound_speed_of_a_polycrystal_in_km/s": 5.62, "Debye_mean_of_the_sound_speeds_in_km/s": 6.1, "highest_sound_speed_in_any_direction_in_km/s": 10.22, "lowest_sound_speed_in_any_direction_in_km/s": 4.97, "acoustic_impedance_of_a_polycrystal_in_MRayl": 49.3, "Debye_temperature_from_the_elastic_constants_in_K": 919, "least_lattice_thermal_conductivity_at_300_K_by_Cahill's_model_in_W/(m_K)": 1.83, "lattice_thermal_conductivity_at_300_K_by_Slack's_formula_in_W/(m_K)": null}, "notes_on_the_results": {"notes": ["Sound, from the elastic constants by VASP's MS2: in a polycrystal 8.97 km/s lengthwise and 5.62 in shear, from a bulk modulus of 211 GPa, a shear modulus of 174 GPa and a density of 5.50 g/cm³. Its acoustic impedance is 49.3 MRayl.", "The three waves' speeds in km/s are 10.22, 6.58 and 4.97 along a; 7.44, 4.97 and 4.97 along c. Over all directions they range from 4.97 to 10.22.", "Debye temperature: 919 K, from a mean speed of 6.10 km/s, which is over the single crystal's directions and weights the slowest waves most.", "Cahill's model gives 1.83 W/(m K) at 300 K for the conductivity that its lattice would have as a glass, which is roughly the least that it could have.", "In MS2 it is a metal, whose electrons carry and scatter heat, so Slack's estimate is left out."]}, "run_times": {"this_calculation": ["The learned potential PET-OMat, finite-difference Hessian to precondition DFT's relaxation, 5 runs (6 atoms): 1 to 8 s each on 4 vCPUs (AMD EPYC), summing to 19 s.", "VASP, MS2 relaxation in a fixed cell for the elastic constants, 3 runs (6 atoms, 5,819 k-points, spin-polarised, 1 step): 7.6 to 8.3 min each on 16 vCPUs (AMD EPYC), summing to 24 min.", "VASP, MS2 relaxation in a fixed cell for the elastic constants, 2 runs (6 atoms, 5,819 k-points, spin-polarised): 25 min (3 steps) and 26 min (2 steps) on 32 vCPUs.", "Together these used 34 vCPU-hours."]}}